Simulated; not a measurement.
{"formula": "CaScNi2Ga", "space_group": "Imm2", "property": "orbital make-up of the electronic states", "method": {"name": "r²SCAN, with Löwdin's projections of the states", "program": "our DFT code", "known_error": "In our tests on 61 crystals, our DFT code and VASP agreed within 0.05 eV on a centre and 1 point on a share nine times in ten, but another choice of orbitals often changes a share by 10 to 60% of itself, and typically moves a centre by 0.1 eV, or by 0.3 for an early metal's d and 0.7 for a metal's p."}, "notes": ["Our DFT code projects the states on free atoms' orbitals, made orthogonal by Löwdin's method, and our own script averages over energy, so counts and shares are approximate.", "A shell's centre is the mean energy of the middle 80% of its filled states, over all its element's atoms, and its marks are the means around their 10% and 90% points. Its count includes its share of the bonds, so a formally empty shell has one too.", "Energies are from the Fermi level, and states are counted down to −12 eV, or −17 for Sc 3d, Ga 4s and Ga 4p. A shell may have gaps between its marks, so its centre is a mean and needn't be a level. Weight in a distant band can pull a mark far out, and the centre too.", "Densities of states are of both spins, and are converged to about 5%, except beside narrow peaks and in dips. Those at the Fermi level are averaged over about 0.1 eV, so beside a steep edge they take in its tail.", "The rest of the states lies in shells that aren't named, such as most elements' outer s, or in no orbital, as between the atoms. Most metals' empty p shells aren't projected on, so their neighbours' counts and shares take in part of that weight.", "The empty d shell of Ca is projected on for the shares, and not for the counts.", "The d shells of Ca and Sc are wide enough to take in part of the neighbours' states, so their weight in the filled states and at the Fermi level can be too high."], "values": {"filled_shells": {"Sc 3d": {"electrons_per_atom": 1.8, "centre_eV": -1.81, "lower_mark_eV": -4.2, "upper_mark_eV": -0.2}, "Ni 3d": {"electrons_per_atom": 8.9, "centre_eV": -1.9, "lower_mark_eV": -2.8, "upper_mark_eV": -1.0}, "Ga 4s": {"electrons_per_atom": 1.4, "centre_eV": -6.82, "lower_mark_eV": -8.1, "upper_mark_eV": -2.6}, "Ga 4p": {"electrons_per_atom": 2.9, "centre_eV": -2.63, "lower_mark_eV": -4.6, "upper_mark_eV": -0.3}}, "states_at_the_fermi_level_per_eV_per_atom": 0.74, "mean_states_per_eV_per_atom_in_ranges_from_the_fermi_level": {"−1.5 to 0 eV": 0.84, "−0.3 to 0 eV": 0.69, "0 to 0.3 eV": 0.67, "0 to 1.5 eV": 0.77}, "shares_at_the_fermi_level_percent": {"Ni 3d": 31, "Ga 4p": 25, "Sc 3d": 23, "Ca 3d": 9, "Ga 4s": 1, "the rest": 11}, "states_at_the_fermi_level_per_eV_per_atom_of_its_element": {"Ca 3d": 0.35, "Sc 3d": 0.84, "Ni 3d": 0.58, "Ga 4s": 0.028, "Ga 4p": 0.93}}, "structure": {"cell": {"a": 4.01, "b": 5.209, "c": 8.299}, "sites": [["Ca", "2a", 0, 0, 0], ["Sc", "2a", 0, 0, 0.3907], ["Ni", "4d", 0, 0.2639, 0.7075], ["Ga", "2b", 0, 0.5, 0.1996]], "relaxed_in": "r²SCAN", "starting_structure": "a calculated one from the Open Quantum Materials Database"}, "ground_state": {"method": "r²SCAN", "program": "our DFT code", "energy_above_hull_meV_per_atom": 107, "magnetic_order": "none"}, "notes_on_the_results": {"notes": ["Within 1.5 eV of the Fermi level the density of states, per eV and atom and averaged over about 0.1 eV, is highest (1.39) at the lower end of that range. Within 1.5 eV of the Fermi level it is lowest (0.49) at +0.40 eV."]}, "run_times": {"this_property": ["Our DFT code, r²SCAN single point with density of states, 2 runs (5 atoms, 10×10×10 k-mesh, 18×18×18 k-mesh for the density of states): 36 to 42 s each on 16 vCPUs (AMD EPYC).", "Of these, the runs added for the analysis of the shells (methods run: r²SCAN) used 9.6 vCPU-minutes.", "Of these, the runs added for the analysis of the Fermi level (methods run: r²SCAN) used 11 vCPU-minutes.", "A calculation may also rest on runs that weren't added for it."]}}